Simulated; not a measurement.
{"formula": "ThS2", "space_group": "Pnma", "property": "quasiparticle band gap", "method": {"name": "G₀W₀ from r²SCAN with the DFT code's correction for the incomplete basis and the self-energy's off-diagonal terms, without phonons or spin–orbit coupling, but for the values that name the coupling", "program": "The DFT code, with the basis correction and the off-diagonal terms from", "known_error": "In our tests on 3 compounds of La or Th, G₀W₀ from r²SCAN with the basis correction and the off-diagonal terms missed 3 measured band gaps by 0.4 eV on average (by 7% in the median) and by 0.6 at worst, and was always too wide. Spin–orbit coupling was included in those tests."}, "notes": ["For the gap with spin–orbit coupling, each band edge is moved as the coupling moves it in r²SCAN.", "The remaining notes are on the crystal's structure and ground state.", "A real form can lie above another if it is made at high pressure or temperature. DFT can also misrank two forms, as r²SCAN puts rutile above anatase, and hcp Co above bcc."], "values": {"band_gap_eV": 2.07, "gap_type": "direct", "valence_top_at": "Γ", "conduction_bottom_at": "Γ", "least_direct_gap_eV": 2.07, "numerical_error_eV": 0.25, "quasiparticle_weight_at_valence_top": 0.77, "quasiparticle_weight_at_conduction_bottom": 0.79, "gap_between_the_same_states_in_r²SCAN_eV": 1.42, "gap_between_the_same_states_with_bare_exchange_eV": 8.2, "band_gap_with_spin_orbit_eV": 2.0, "least_direct_gap_with_spin_orbit_eV": 2.0}, "structure": {"cell": {"a": 7.287, "b": 4.31, "c": 8.648}, "sites": [["Th", "4c", 0.2499, 0.25, 0.1163], ["S", "4c", 0.3605, 0.25, 0.4287], ["S", "4c", 0.4729, 0.25, 0.8354]], "relaxed_in": "r²SCAN", "starting_structure": "a measured one from the Crystallography Open Database"}, "ground_state": {"method": "r²SCAN", "program": "dft", "energy_above_hull_meV_per_atom": 13, "band_gap_eV": 1.42, "band_gap_with_spin_orbit_eV": 1.35, "magnetic_order": "none"}, "notes_on_the_results": {"notes": ["On 54 k-points, with the screening and the empty bands cut off at 100 eV, G₀W₀'s gap is an unconverged 2.00 eV between the two states that form the edges with the basis correction, but before the bands mix. Extrapolating the mesh, from 18 and 54 points, changes that by 0.00 eV. The DFT code's own correction for the incomplete basis, taken from two further runs on that finer mesh, one without it and one with it and with the program's own choice of bands and screening cutoff, changes it by +0.13 eV. The self-energy's off-diagonal terms, which let the bands mix, are from one more run on that mesh, with more bands, and change the gap by −0.06 eV. The numerical error is about ±0.25 eV, mostly from the basis. The basis's share of that error isn't measured for this crystal, but is taken as 40% of the correction, and at least 0.25 eV. That of the mixing is taken as 2% of the gap.", "r²SCAN can mix the empty f levels of Th with the d levels, which the off-diagonal terms can undo. For Th the effect of those terms is less sure, and may be overstated.", "The weights Z, the gaps between the same states and any remark on the bands' order are for the states before they mix.", "The compact f levels of Th converge very slowly with the basis in GW, so where they form a band edge, the gap rests on the DFT code's correction for that basis, and may be off by a few tenths of an eV.", "The quasiparticle equation is linearised, but for the off-diagonal terms' effect, which is the difference between its roots with and without them. The weights Z are from the runs without the basis correction.", "The DFT code gives the quasiparticle levels and their correction for the basis, and our own scripts extrapolate them in k-points and interpolate them onto a denser mesh of k-points.", "The remaining notes are on the crystal's structure and ground state.", "The crystal lies 13 meV per atom above another structure of this formula, one from Alexandria in space group Fm-3m."]}, "run_times": {"this_property": ["G₀W₀@r²SCAN quasiparticle energies with their ground state (12 atoms, 18 k-points, 665 bands, 100 eV screening cutoff): 51 s on 4 vCPUs (Intel Xeon).", "G₀W₀@r²SCAN quasiparticle energies with their ground state (12 atoms, 54 k-points, 665 bands, 100 eV screening cutoff): 1.7 min on 16 vCPUs (Intel Xeon).", "r²SCAN single point with band energies (12 atoms, 32 k-points, bands at 17 k-points): 14 s on 4 vCPUs (Intel Xeon).", "G₀W₀@r²SCAN quasiparticle energies without the basis correction, with their ground state (12 atoms, 54 k-points, 665 bands, 100 eV screening cutoff): 4.7 min on 4 vCPUs (Intel Xeon).", "G₀W₀@r²SCAN quasiparticle energies with the basis correction, with their ground state (12 atoms, 54 k-points, 432 bands, 100 eV screening cutoff): 3.7 min on 4 vCPUs (Intel Xeon).", "G₀W₀@r²SCAN quasiparticle energies with the basis correction and off-diagonal terms, with their ground state (12 atoms, 54 k-points, 532 bands, 100 eV screening cutoff): 19 min on 4 vCPUs (Intel Xeon).", "r²SCAN+SOC single point with band energies (12 atoms, 32 k-points, with a search for the band edges over many further k-points): 30 s on 16 vCPUs (Intel Xeon).", "Together these used 2.5 vCPU-hours."]}}